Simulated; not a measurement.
{"subject": "A step of wet etching: the Si–O bond of SiH(CH₃)₂–OSiH₃, attacked in water by water, with 3 further water molecules", "context": "The cluster is a free molecule that stands for one site of a silylated oxide or low-k film, with no lattice to hold it. The etchant is met in rinses and every aqueous bath. Clusters and etchants are crossed systematically, so this needn't be a workable etch, and one step's rate isn't a film's etch rate.", "cluster_smiles": "C[SiH:1](C)[O:2][SiH3]", "etchant_smiles": "[OH2:3]", "numbered_atoms": "1 is the centre, 2 leaves it, and 3 or an atom like it attacks. Protons on N, O, S and halogens are free to move, so the names are of the starting forms.", "total_charge": 0, "method": {"search": "A learned potential (OrbMol-v2), with a correction for the solvent that we fitted to DFT, searched at random for the complexes, intermediates and saddles, with protons passing directly or by way of the other molecules. It kept only paths on which the named etchant breaks the named bond, though a water may bind the centre too, and which leave the cluster's other bonds whole. So an attack by another of the molecules, on another bond or on a capping group may be faster. Most of that search ran on a quicker network that we taught to copy the potential, which then refined the lowest. All structures are closed shells, so no path by way of radicals, or of the solid's own electrons and holes, was searched.", "structures_and_vibrations": "B3LYP-D4 in PySCF, in a C-PCM continuum of water with SMD's radii (but at least 2 Å for metals), then converged the lowest candidates, followed each saddle downhill to both its ends by relaxations in short steps, and gave the vibrations, by differences of its forces. Its basis is def2-SVP on H to F, and def2-TZVP on heavier atoms without the main groups' f functions, with diffuse functions on N, chalcogens and halogens. Every structure, vibration and energy here is from DFT or beyond. ", "energies": "Final energies are single points by PySCF, in the def2-TZVPD basis with density fitting, in SMD's continuum of water at 25 °C, with SMD18's radii for Br and I and at least 2 Å for each metal. Elements past Kr have def2's scalar-relativistic core potentials, and there is no other relativity, no spin–orbit coupling and no counterpoise correction. The second continuum is C-PCM, with 1.2 times the van der Waals radii (1.32 Å for H, and at least 2.4 Å for metals) and no surface tensions. The values in a vacuum are on the same structures. There most ions with two or more negative charges don't bind their last electrons, which only the basis holds in. CCSD(T) is a composite estimate of its basis limit in a vacuum, with ωB97M-V's solvation energy added: Hartree–Fock in quadruple zeta, MP2's correlation extrapolated from triple and quadruple zeta (both by PySCF), and Psi4's DLPNO-CCSD(T) less its local MP2 in triple zeta, with its normal cut-offs, but for a tight one on pairs and looser ones on triples. The bases are jun-cc-pV(n+d)Z for H, B to F and Al to Cl, cc-pwCVnZ for the d block, and aug-cc-pwCVnZ less its highest diffuse shell for the heavier p block, with core potentials from Cu on. The d block's outer cores and the heavier p block's d shells are correlated, and other cores are frozen. On 14 small reactions of ours, the local approximation was 0.014 eV (0.6% of their mean size) from canonical CCSD(T) on average, and at most 0.04 eV (3%), and bound every complex a little too weakly.", "charges_and_bond_orders": "Charges, Wiberg's bond orders (both in intrinsic atomic orbitals) and frontier levels are ωB97M-V's in SMD. Atoms are numbered by their lines in that point's own structure, and angles are in degrees.", "free_energies": "A free energy adds to each method's energy the zero-point and thermal terms of a rigid rotor and harmonic oscillator, with Grimme's free-rotor entropy for soft modes, at 1 mol/L. Each state is the lowest arrangement that was found for it, with no symmetry number or entropy of conformers, so values are for one bond. Changes of conformer and of hydrogen bonds, the moves of protons away from an intermediate's centre or within the reactants' and products' complexes, and a metal's uptake of water are all taken to be fast.", "barriers_and_rates": "The barrier is the largest rise in free energy along the path, from the separate reactants, their complex, or any intermediate that is reached before that rise's top. B3LYP-D4, with estimated thermal terms, judges which minima off the path are so reached. But where such a minimum seemed deep enough to raise the barrier, and its way in lay within about 30 kJ/mol of that top, ωB97M-V at 25 °C settles it for all methods. Every method's barrier is along the path that is lowest by ωB97M-V, which needn't be its own lowest. Rates are Eyring's, with no tunnelling or recrossing. The continuum is that of pure water at 25 °C at every temperature, which is a rough stand-in for a hot or concentrated bath, and its own entropy is counted in the energy. Bringing molecules together costs a gas's entropy here, so a barrier from the separate reactants probably grows too fast with temperature, by roughly 15 kJ/mol in 100 K, and these rates give no reliable activation energy."}, "known_errors": "These calculations missed their check against measurements, in every method. On 31 measured rates of molecules in water, ωB97M-V's barriers are 13 kJ/mol (17%) off on average, which is over a hundredfold in rate. It orders 49 of 53 clearly different pairs of molecules' rates rightly, but its differences are about as far off as the measured ones are large. Against 19 etch rates of Si, Ge and their compounds, each taken as one site's barrier, it's 27 kJ/mol (30%) off, and orders only 16 of 21 clear pairs rightly, so it doesn't predict selectivities. Its 22 activation energies are 30 kJ/mol (51%) too low on average. No molecule tested an oxidation, fluoride's attack on Si, or any bond of Si or Ge but Si–O, and nothing tested HfO₂, ZrO₂, a low-k film or any III–V compound but AlN. For Si–O bonds, ωB97M-V's barriers are 13 kJ/mol (19%) too high on average for four methylsiloxanes with H₃O⁺ and OH⁻, but 30 (30%) too low against six etch rates of silica. In our own tests, three new searches in place of the one, with an earlier and less thorough way of following them up, moved 102 barriers by 4 kJ/mol (6%) on average, 13 of them by over 10, and by at most 26. Converging and vibrating the structures again in a triple-zeta basis on every atom moved 21 smaller cases' barriers by 1.2 kJ/mol (1.4%) on average, and by at most 4. The forces leave out the grid's response. Adding it, on a finer grid, moved 34 structures' free energies by 0.3 kJ/mol on average (0.4% of a typical barrier), and by at most 3.", "separate_reactants": {"about": "The zero of every level is the cluster alone at 1 mol/L, and the etchant together with its waters at 13.8 mol/L, which is pure water's 55.3 shared among such clusters, each in the continuum.", "cluster": {"centre": "Si2", "centre's_charge": 1.42, "centre's_neighbours": [{"atoms": "Si2–O4", "group": "O(Si), which leaves", "length_ang": 1.663, "bond_order": 0.71, "charge": -1.01, "hydrogen_bonds_accepted": 0}, {"atoms": "Si2–C1", "group": "CH₃", "length_ang": 1.86, "bond_order": 0.84, "charge": -0.92, "angle_from_the_leaving_atom": 109}, {"atoms": "Si2–C3", "group": "CH₃", "length_ang": 1.86, "bond_order": 0.84, "charge": -0.92, "angle_from_the_leaving_atom": 110}, {"atoms": "Si2–H9", "group": "H", "length_ang": 1.488, "bond_order": 0.89, "charge": -0.2, "angle_from_the_leaving_atom": 105}], "highest_filled_eV": -10.394, "lowest_empty_eV": 1.067}, "etchant_with_its_waters": {"molecules": "4 H₂O", "highest_filled_eV": -11.552}}, "mechanism": "direct: no adduct of the new group was found to lie on the path", "lowest_path_found": [{"point": "the reactants' complex", "molecules": "Si₂C₂H₁₀O + 4 H₂O", "free_energy_at_25_C_kJ_per_mol": {"ωB97M-V": 23.1, "PBE0-D3(BJ)": 21.3, "r²SCAN-D4": 21.0, "LC-ωPBE-D3(BJ)": 22.8, "CCSD(T)": 26.4, "ωB97M-V in C-PCM": 33.2}, "energy_without_thermal_terms_by_ωB97M-V_kJ_per_mol": -26.2, "centre": "Si2", "centre's_charge": 1.4, "centre's_neighbours": [{"atoms": "Si2–O4", "group": "O(Si), which leaves", "length_ang": 1.677, "bond_order": 0.69, "charge": -1.0, "hydrogen_bonds_accepted": 1}, {"atoms": "Si2–C1", "group": "CH₃", "length_ang": 1.856, "bond_order": 0.86, "charge": -0.9, "angle_from_the_leaving_atom": 108}, {"atoms": "Si2–C3", "group": "CH₃", "length_ang": 1.859, "bond_order": 0.85, "charge": -0.91, "angle_from_the_leaving_atom": 109}, {"atoms": "Si2–H13", "group": "H", "length_ang": 1.49, "bond_order": 0.88, "charge": -0.2, "angle_from_the_leaving_atom": 106}]}, {"point": "saddle 1", "what": "Between the two ends of its descents, Si2–O9 forms, Si2–O4 breaks, H21 moves from O6 to O7, H22 moves from O7 to O4, H24 moves from O8 to O6 and H26 moves from O9 to O8.", "unstable_mode_per_cm": "341i", "that_mode_mostly_changes": ["O7–H21", "O6–H21"], "free_energy_at_25_C_kJ_per_mol": {"ωB97M-V": 120.8, "PBE0-D3(BJ)": 114.6, "r²SCAN-D4": 106.6, "LC-ωPBE-D3(BJ)": 118.5, "CCSD(T)": 135.6, "ωB97M-V in C-PCM": 128.1}, "energy_without_thermal_terms_by_ωB97M-V_kJ_per_mol": 74.1, "centre": "Si2", "centre's_charge": 1.35, "centre's_neighbours": [{"atoms": "Si2–O4", "group": "O(Si), which leaves", "length_ang": 1.978, "bond_order": 0.37, "charge": -1.01, "hydrogen_bonds_accepted": 1}, {"atoms": "Si2–C1", "group": "CH₃", "length_ang": 1.884, "bond_order": 0.83, "charge": -0.88, "angle_from_the_leaving_atom": 92}, {"atoms": "Si2–C3", "group": "CH₃", "length_ang": 1.889, "bond_order": 0.81, "charge": -0.89, "angle_from_the_leaving_atom": 89}, {"atoms": "Si2–O9", "group": "OH", "length_ang": 1.836, "bond_order": 0.5, "charge": -0.91, "hydrogen_bonds_accepted": 1, "angle_from_the_leaving_atom": 166}, {"atoms": "Si2–H13", "group": "H", "length_ang": 1.487, "bond_order": 0.87, "charge": -0.22, "angle_from_the_leaving_atom": 82}], "other_changing_bonds": [{"atoms": "O4–H22", "length_ang": 1.513, "bond_order": 0.19}, {"atoms": "O6–H21", "length_ang": 1.143, "bond_order": 0.49}, {"atoms": "O6–H24", "length_ang": 1.036, "bond_order": 0.63}, {"atoms": "O7–H21", "length_ang": 1.288, "bond_order": 0.35}, {"atoms": "O7–H22", "length_ang": 1.035, "bond_order": 0.65}, {"atoms": "O8–H24", "length_ang": 1.518, "bond_order": 0.2}]}, {"point": "the products' complex", "molecules": "SiC₂H₈O + SiH₄O + 3 H₂O", "free_energy_at_25_C_kJ_per_mol": {"ωB97M-V": 30.3, "PBE0-D3(BJ)": 25.4, "r²SCAN-D4": 25.0, "LC-ωPBE-D3(BJ)": 30.0, "CCSD(T)": 33.9, "ωB97M-V in C-PCM": 31.7}, "energy_without_thermal_terms_by_ωB97M-V_kJ_per_mol": -15.0, "centre": "Si2", "centre's_charge": 1.42, "centre's_neighbours": [{"atoms": "Si2–O4", "group": "OH(Si), which leaves", "length_ang": 4.294, "bond_order": 0, "charge": -0.91, "hydrogen_bonds_accepted": 1}, {"atoms": "Si2–C1", "group": "CH₃", "length_ang": 1.862, "bond_order": 0.84, "charge": -0.91}, {"atoms": "Si2–C3", "group": "CH₃", "length_ang": 1.859, "bond_order": 0.86, "charge": -0.91}, {"atoms": "Si2–O7", "group": "OH", "length_ang": 1.673, "bond_order": 0.73, "charge": -0.9, "hydrogen_bonds_accepted": 1}, {"atoms": "Si2–H13", "group": "H", "length_ang": 1.493, "bond_order": 0.87, "charge": -0.21}]}], "barrier": {"at_25_C_kJ_per_mol": {"ωB97M-V": 120.8, "PBE0-D3(BJ)": 114.6, "r²SCAN-D4": 106.6, "LC-ωPBE-D3(BJ)": 118.5, "CCSD(T)": 135.6, "ωB97M-V in C-PCM": 128.1}, "range_over_the_methods_kJ_per_mol": 29.0, "that_range_as_percent_of_ωB97M-V's_barrier": 24, "by_ωB97M-V_it_runs": "from the separate reactants to saddle 1", "its_parts_by_ωB97M-V_kJ_per_mol": {"energy_in_a_vacuum": 99.1, "the_continuum": -25.1, "zero_point_energy": -1.6, "thermal_enthalpy": -4.3, "minus_T_times_entropy": 52.7}, "the_same_rise_by_the_structures'_B3LYP-D4_kJ_per_mol": 128.7}, "rates": [{"celsius": 25, "barrier_by_ωB97M-V_kJ_per_mol": 120.8, "log10_of_the_rate_per_second_in_pure_water": {"ωB97M-V": -8.4, "PBE0-D3(BJ)": -7.3, "r²SCAN-D4": -5.9, "LC-ωPBE-D3(BJ)": -8.0, "CCSD(T)": -11.0, "ωB97M-V in C-PCM": -9.7}}, {"celsius": 80, "barrier_by_ωB97M-V_kJ_per_mol": 130.9, "log10_of_the_rate_per_second_in_pure_water": {"ωB97M-V": -6.5, "PBE0-D3(BJ)": -5.6, "r²SCAN-D4": -4.4, "LC-ωPBE-D3(BJ)": -6.2, "CCSD(T)": -8.7, "ωB97M-V in C-PCM": -7.6}}, {"celsius": 160, "barrier_by_ωB97M-V_kJ_per_mol": 145.7, "log10_of_the_rate_per_second_in_pure_water": {"ωB97M-V": -4.6, "PBE0-D3(BJ)": -3.9, "r²SCAN-D4": -2.9, "LC-ωPBE-D3(BJ)": -4.3, "CCSD(T)": -6.4, "ωB97M-V in C-PCM": -5.5}}], "net_reaction": {"about": "That bond's reaction with the neutral reagent, between separate molecules in the continuum with no explicit water, each at 1 mol/L but for water, which is pure. Against eight measured equilibria, ωB97M-V's net reactions are 28 kJ/mol (109%) too favourable for the four in which HF replaces a borate's OH, and 6 (47%) off on average for the rest.", "smiles": "C[SiH](C)O[SiH3] + O >> C[SiH](C)O + O[SiH3]", "free_energy_at_25_C_kJ_per_mol": {"ωB97M-V": 6.6, "PBE0-D3(BJ)": 7.6, "r²SCAN-D4": 6.0, "LC-ωPBE-D3(BJ)": 9.1, "CCSD(T)": 8.9, "ωB97M-V in C-PCM": 7.0}, "energy_without_thermal_terms_by_ωB97M-V_kJ_per_mol": 19.6}, "other_saddles_or_held_points": {"about": "These are the structures' own B3LYP-D4 energies, with no thermal terms, above the reactants' complex. None is on the paths above.", "list": [{"between": ["the reactants' complex", "an adduct"], "is_a_saddle": true, "energy_kJ_per_mol": 98.3, "changing_bonds_ang": ["Si–O 1.98"]}, {"between": ["an adduct", "an adduct"], "is_a_saddle": true, "energy_kJ_per_mol": 114.7, "changing_bonds_ang": ["O–H 1.16", "O–H 1.52", "O–H 1.03", "O–H 1.26"]}, {"between": ["the products' complex", "an adduct"], "is_a_saddle": true, "energy_kJ_per_mol": 118.8, "changing_bonds_ang": ["Si–O 2.33", "O–H 1.45", "O–H 1.06", "O–H 1.40", "O–H 1.08"]}, {"between": ["the reactants' complex", "an adduct"], "is_a_saddle": true, "energy_kJ_per_mol": 123.5, "changing_bonds_ang": ["Si–O 1.83", "O–H 1.17", "O–H 1.86", "O–H 1.25"]}, {"between": ["an adduct", "an adduct"], "is_a_saddle": true, "energy_kJ_per_mol": 126.7, "changing_bonds_ang": ["O–H 1.26", "O–H 1.17"]}]}, "starts_in_the_search": 10069, "series": ["Si(CH₃)₂R–OSiH₃, in which what changes is the group R on the centre", "SiH(CH₃)₂–OSiH₃ with each etchant"], "structures_ang": {"the separate cluster": ["C -0.724 -1.777 -0.343", "Si -0.643 -0.204 0.646", "C 0.834 -0.171 1.776", "O -0.582 1.098 -0.388", "Si 0.259 1.811 -1.601", "H -0.810 -2.647 0.330", "H 0.189 -1.904 -0.949", "H -1.593 -1.780 -1.022", "H -1.894 -0.024 1.430", "H 0.782 -1.007 2.495", "H 1.769 -0.274 1.200", "H 0.881 0.771 2.347", "H 1.596 2.244 -1.122", "H -0.504 2.995 -2.063", "H 0.440 0.869 -2.735"], "the reactants' complex": ["C 1.170 -2.154 -1.419", "Si 1.252 -1.550 0.334", "C -0.239 -2.023 1.337", "O 1.380 0.121 0.291", "Si 1.738 1.335 1.355", "O -2.210 -0.283 -1.486", "O -2.376 1.092 0.894", "O -1.191 3.196 -0.447", "O 0.033 1.245 -2.002", "H 2.039 -1.808 -2.001", "H 0.253 -1.800 -1.916", "H 1.163 -3.257 -1.434", "H 2.488 -2.050 0.999", "H -0.304 -3.120 1.433", "H -0.190 -1.593 2.350", "H -1.161 -1.665 0.852", "H 0.609 1.547 2.292", "H 2.955 0.982 2.128", "H 1.975 2.567 0.570", "H -1.946 -1.211 -1.398", "H -1.388 0.190 -1.768", "H -2.348 0.501 0.100", "H -1.781 0.674 1.535", "H -0.583 3.688 0.124", "H -1.606 2.516 0.140", "H 0.611 0.834 -1.330", "H -0.342 2.028 -1.532"], "saddle 1": ["C -1.166 -1.769 -1.717", "Si -0.658 -0.317 -0.629", "C 0.814 0.698 -1.237", "O 0.584 -1.435 0.430", "Si 1.529 -2.713 0.097", "O -0.152 2.183 2.429", "O 1.177 0.152 2.332", "O -1.505 2.904 0.388", "O -1.927 0.873 -1.218", "H -1.750 -1.437 -2.590", "H -1.789 -2.480 -1.148", "H -0.292 -2.327 -2.091", "H -1.285 -0.130 0.707", "H 0.558 1.298 -2.125", "H 1.675 0.058 -1.482", "H 1.141 1.399 -0.450", "H 2.551 -2.877 1.169", "H 0.757 -3.987 0.020", "H 2.259 -2.574 -1.196", "H -0.795 2.077 3.150", "H 0.454 1.218 2.339", "H 0.954 -0.508 1.566", "H 2.107 0.401 2.217", "H -0.685 2.434 1.577", "H -1.021 3.584 -0.104", "H -1.690 2.163 -0.279", "H -1.846 1.111 -2.154"], "the products' complex": ["C 1.020 -0.523 -1.806", "Si 1.161 -1.754 -0.416", "C 2.368 -1.228 0.897", "O -0.786 1.901 0.715", "Si 0.506 2.934 0.687", "O -2.271 1.110 -1.447", "O -0.317 -1.948 0.344", "O -2.474 -1.594 -1.207", "O -0.889 -0.194 2.326", "H 1.993 -0.402 -2.311", "H 0.284 -0.852 -2.557", "H 0.705 0.461 -1.425", "H 1.576 -3.075 -0.976", "H 2.396 -1.956 1.725", "H 3.384 -1.149 0.476", "H 2.091 -0.245 1.309", "H 0.292 3.837 -0.467", "H 1.784 2.198 0.519", "H 0.582 3.730 1.939", "H -3.115 1.583 -1.398", "H -1.751 1.430 -0.670", "H -0.657 -0.898 1.667", "H -1.134 -1.881 -0.224", "H -3.303 -1.807 -0.754", "H -2.472 -0.606 -1.297", "H -0.800 1.141 1.370", "H -0.174 -0.214 2.980"]}, "run_times": ["search by a learned potential (OrbMol-v2) plus a model of solvation (27 atoms): 770 s on 32 vCPUs (AMD EPYC).", "convergence of saddles, with the descents to their ends, by B3LYP-D4 in C-PCM water, in PySCF, 6 runs (27 atoms): 383 to 999 s each on 8 vCPUs (AMD EPYC, Intel Xeon).", "relaxation of the lowest candidates by B3LYP-D4 in C-PCM water, in PySCF, 2 runs (27 atoms): 284 to 375 s each on 8 vCPUs (AMD EPYC).", "vibrations by B3LYP-D4 in C-PCM water, in PySCF, 3 runs (27 atoms): 541 to 741 s each on 16 vCPUs (AMD EPYC).", "def2-TZVPD single points in PySCF, in four functionals in SMD water, and in ωB97M-V also in C-PCM and a vacuum, 12 runs (3 to 27 atoms): 18 to 771 s each on 4 vCPUs (AMD EPYC, Intel Xeon).", "search by a learned potential (OrbMol-v2) plus a model of solvation, 3 runs (12 to 15 atoms): 18 to 287 s each on 16 vCPUs (AMD EPYC).", "relaxation of the lowest candidates by B3LYP-D4 in C-PCM water, in PySCF, 5 runs (3 to 15 atoms): 17 to 148 s each on 4 vCPUs (AMD EPYC, Intel Xeon).", "vibrations by B3LYP-D4 in C-PCM water, in PySCF, 5 runs (3 to 15 atoms): 7 to 272 s each on 4 vCPUs (AMD EPYC, Intel Xeon).", "search by a learned potential (OrbMol-v2) plus a model of solvation, 2 runs (3 to 6 atoms): 10 to 18 s each on 4 vCPUs (AMD EPYC)."]}